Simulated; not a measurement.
{"formula": "LaZrTi", "space_group": "P4/nmm", "property": "electric field gradients and quadrupole couplings", "method": {"name": "r²SCAN", "program": "dft", "known_error": "In our tests on 74 crystals, 83 quadrupole couplings of various elements lay typically 10% from the measured ones, and within 25% four times in five, though small ones can be far off."}, "notes": ["The gradients are for atoms at rest. Vzz is the tensor's principal value of largest size. A coupling is the size of eQVzz/h, for the isotope's tabulated quadrupole moment Q (Stone, IAEA, INDC(NDS)-0833, 2021)."], "caution": "Some of these results are doubtful; see the notes after them.", "structure": {"origin_choice": 2, "cell": {"a": 3.508, "c": 12.223}, "sites": [["La", "2c", 0.25, 0.25, 0.1142], ["Zr", "2c", 0.25, 0.25, 0.6896], ["Ti", "2c", 0.25, 0.25, 0.4525]], "relaxed_in": "r²SCAN", "starting_structure": "a calculated one from the Alexandria database"}, "values": {"sites": {"La": {"Vzz_1e21_V_per_m2": -8.33, "asymmetry": 0.0, "Vzz_axis": "along c", "isotope": "139La", "quadrupole_coupling_size_MHz": 41.5, "highest_NQR_line_MHz": 8.89}, "Zr": {"Vzz_1e21_V_per_m2": 1.87, "asymmetry": 0.0, "isotope": "91Zr", "quadrupole_coupling_size_MHz": 7.95, "highest_NQR_line_MHz": 2.39}, "Ti": {"Vzz_1e21_V_per_m2": 3.0, "asymmetry": 0.0, "isotope": "49Ti", "quadrupole_coupling_size_MHz": 17.9, "highest_NQR_line_MHz": 3.84}}}, "ground_state": {"method": "r²SCAN", "program": "dft", "energy_above_hull_meV_per_atom": 115, "magnetic_order": "none"}, "notes_on_the_results": {"notes": ["At Zr and Ti, a coarser mesh of k-points may change the gradient by up to a quarter, or by 0.04 × 10²¹ V/m² where it is small."]}, "run_times": {"this_property": ["r²SCAN single point with electric field gradients (6 atoms, 2,704 k-points): 12 s on 16 vCPUs (AMD EPYC).", "r²SCAN single point with electric field gradients (6 atoms, 1,296 k-points): 18 s on 4 vCPUs (AMD EPYC).", "Together these used 4.4 vCPU-minutes."]}}